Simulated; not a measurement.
{"material": "amorphous SiO₂/largely crystalline HfO₂ with an oxide layer of 75% Sc and 25% Gd", "family": "dipole layers between amorphous silica and largely crystalline hafnia", "design": {"dopant": "Sc", "codopant": "Gd", "share": 25}, "added_cations_1e14_per_cm2": {"Gd": 1.81, "Sc": 5.44}, "method": "Learned potentials made this structure. NEP89 quenched the two films, and PET-MAD relaxed them, and then, with every mass set to 25 u, melted the middle of the stack at 5000 K, held it at 3200 K for 4.5 ps, cooled it to 1400 K in 9 ps and then to 100 K, and relaxed it. r²SCAN in VASP at 420 eV (PAW, Γ point, dipole correction) then relaxed it for up to 12 steps, towards 0.12 eV/Å. Atoms tagged 0 stayed where the potentials put them, and those tagged 2 moved as one body. A threshold shift is the vacuum step of a blank, which is the same stack with a layer of HfO₂, less this stack's. The learned potential is poor for open 4f shells, so it melted Y in place of Gd, and only the DFT relaxation tells the two apart. There Gd is trivalent, with its 4f electrons held in the core, so their levels are left out of the gap. Our DFT code has no PAW file of Eu, Gd or Yb with 4f in the core, so VASP calculated these cells. The undoped ones are our DFT code's.", "check_against_measurements": "This method missed its check: for six elements, differences between mean shifts were 0.32 V off, where 0.25 was allowed and predicting no change gives 0.44. That supports a large change's direction, and not its size. The other quantities are unchecked. Measured with Gd alone, in other stacks: about −0.35 V from a cap of unknown dose, though +0.11 V without the gate's silicon overlayer (Caraveo-Frescas et al., Applied Physics Letters, 2012). Measured with Sc alone, in other stacks: −0.05 V for a whole film of its oxide, with fixed charge taken out (Adachi et al., ECS Transactions 11(4), 157, 2007).", "limits": "There is no silicon channel, gate metal or fixed charge, and the layer was put at the interface by hand. The potentials have no explicit long-range electrostatics. PET-MAD's energies favour large dipoles more than r²SCAN's do, so it probably exaggerates differences between layers. The slab's free faces can set its gap. The melt's height is fixed by an assumed volume for each oxide, which the added thickness mostly repeats.", "note": "This is one small glass. Its step scatters from glass to glass by 0.6 to 1.2 V, depending on the layer, so only the mean of many is a prediction. A state's shares are of its weight inside VASP's PAW spheres, and another division would give other shares.", "zero_of_the_shifts": "The blank only adds HfO₂ to HfO₂, which should shift nothing, yet its vacuum step lies 0.26 ± 0.05 V from that of the stack with no layer, for an unknown cause. So the zero of these shifts is unsure by about that much, and those from the blank were mostly more negative than the measured ones.", "threshold_shift_of_all_cells_V": {"mean": -0.302, "standard_error": 0.073, "cells": 128, "mean_from_the_stack_with_no_layer": -0.037}, "r2SCAN": {"vacuum_step_hafnia_less_silica_eV": -1.04, "slab_gap_eV": 3.627, "highest_filled_state_shares": {"Si": 0.0, "O": 0.92, "Hf": 0.04, "Sc": 0.02, "Gd": 0.01}, "lowest_empty_state_shares": {"Si": 0.01, "O": 0.07, "Hf": 0.05, "Sc": 0.86, "Gd": 0.01}, "threshold_shift_V": 0.188, "largest_force_left_eV_per_angstrom": 0.205, "dopants": {"Gd": {"effective_coordination_number": 4.63, "oxygen_bond_angstrom": 2.238, "share_of_its_oxygens_on_Si": 0.4, "share_of_its_oxygens_on_Hf": 0.7}, "Sc": {"effective_coordination_number": 4.67, "oxygen_bond_angstrom": 2.06, "share_of_its_oxygens_on_Si": 0.52, "share_of_its_oxygens_on_Hf": 0.63}}, "Si_O_Si_bridges": 39, "oxygens_on_one_Si": 18, "O_O_bonds": 0}, "structure_from_the_learned_potentials": {"cell_angstrom": [10.5, 10.5, 29.0], "elements": "Si O Si O O O O O O Si O O O O Si Si O Si O Si O O O O Si O Si Si O O Si O O Si Si Si O O O Si O Si O O O Si Si Si Si O O O O O O O O O O O Si Si O O Si O O Si O O O O O O O Hf Hf O O Hf O O O Hf O O Hf O Hf O O Hf O Hf O O Hf Hf O O Hf O O Hf O O O O Hf Hf Hf O O O O O Hf O Hf O O O O O O O O Hf Hf O O O Hf Hf Hf O O O O O O Hf Hf O Sc Sc O O O Sc O O O Sc Sc Gd O O Gd O O O Sc O", "tags": "00010100001101010001111001111001111101100101001000011001000111011110001111212111112121212121211111221211212122221112212222211211122122121222122211111111111111111111", "positions_angstrom": [[9.522, 5.212, 6.49], [1.116, 10.161, 7.7], [8.882, 2.516, 6.483], [9.173, 4.96, 14.249], [2.77, 6.05, 5.657], [7.684, 0.856, 12.929], [8.828, 3.955, 5.706], [6.67, 3.954, 9.056], [2.35, 8.626, 5.775], [1.227, 9.735, 6.11], [10.122, 4.521, 16.832], [7.681, 3.357, 12.303], [7.623, 1.512, 6.216], [4.133, 8.331, 10.125], [9.323, 7.994, 6.429], [3.372, 4.505, 9.234], [2.025, 3.406, 5.395], [4.542, 7.228, 8.94], [2.175, 1.933, 7.445], [2.785, 9.292, 10.053], [8.442, 1.154, 10.573], [0.898, 1.272, 10.003], [1.569, 8.362, 9.562], [5.944, 7.46, 8.121], [6.15, 8.318, 6.742], [5.735, 8.553, 12.677], [9.074, 4.14, 15.642], [10.474, 8.046, 9.468], [3.035, 0.129, 9.162], [8.635, 5.38, 7.857], [1.447, 2.0, 5.988], [7.136, 9.295, 10.459], [6.035, 1.984, 10.927], [9.844, 7.95, 16.621], [7.473, 1.913, 11.684], [1.316, 0.794, 11.549], [1.71, 0.561, 5.267], [4.213, 3.163, 9.551], [7.061, 6.754, 11.612], [3.375, 7.465, 6.225], [9.518, 6.581, 5.647], [8.955, 10.369, 13.129], [7.717, 8.217, 6.322], [4.396, 5.772, 9.636], [3.365, 7.484, 7.851], [2.111, 4.739, 6.371], [2.344, 3.514, 12.92], [8.258, 4.146, 8.832], [6.875, 0.624, 7.382], [3.033, 4.495, 7.666], [9.944, 7.774, 7.935], [0.457, 7.98, 15.461], [0.012, 0.294, 12.528], [5.924, 9.937, 6.834], [8.842, 2.826, 8.081], [10.251, 6.836, 10.485], [4.935, 7.755, 5.77], [0.576, 4.932, 6.869], [10.242, 9.147, 5.741], [2.156, 2.021, 12.215], [8.335, 10.211, 9.806], [5.736, 2.666, 9.477], [5.98, 1.523, 8.374], [9.713, 9.405, 9.98], [7.124, 8.376, 11.81], [9.067, 4.304, 10.221], [3.834, 7.043, 14.077], [1.67, 0.915, 8.598], [10.326, 1.927, 6.111], [8.086, 10.448, 8.227], [2.272, 9.957, 11.482], [2.021, 4.576, 10.038], [4.815, 1.013, 20.026], [7.729, 4.805, 16.387], [1.376, 4.682, 23.728], [3.053, 7.918, 19.537], [8.382, 6.127, 22.198], [6.673, 0.69, 17.854], [8.382, 1.124, 20.163], [10.022, 7.942, 19.674], [4.875, 5.262, 16.316], [1.347, 6.554, 19.992], [6.625, 2.292, 21.722], [9.894, 2.48, 19.636], [1.37, 2.239, 23.665], [6.353, 5.87, 14.0], [3.125, 3.535, 23.304], [2.745, 4.163, 18.806], [6.626, 3.542, 23.309], [8.067, 3.292, 18.928], [4.88, 9.933, 23.725], [3.33, 2.395, 19.506], [10.123, 7.534, 21.707], [1.302, 5.366, 18.044], [1.166, 0.429, 16.105], [1.433, 1.372, 19.94], [1.291, 0.092, 18.207], [5.079, 9.882, 17.588], [6.63, 10.261, 21.911], [8.382, 9.939, 23.722], [6.621, 1.948, 19.493], [3.13, 5.006, 21.913], [5.174, 3.376, 19.094], [6.718, 7.534, 19.667], [10.126, 10.261, 21.901], [4.822, 6.357, 20.116], [3.124, 2.284, 21.717], [10.179, 6.874, 17.884], [4.88, 0.876, 22.202], [10.129, 8.788, 23.291], [1.377, 0.873, 22.19], [10.118, 2.288, 21.711], [10.47, 4.317, 19.25], [2.703, 10.304, 14.215], [8.48, 6.279, 20.062], [8.378, 2.246, 23.674], [4.88, 6.124, 22.201], [5.575, 8.416, 16.279], [3.131, 8.787, 23.295], [6.64, 7.54, 21.716], [3.133, 7.533, 21.712], [3.131, 10.257, 21.904], [4.874, 4.685, 23.733], [10.016, 9.346, 17.509], [9.321, 10.245, 14.688], [1.379, 7.491, 23.66], [3.089, 9.496, 17.995], [3.433, 5.241, 14.985], [6.639, 6.46, 16.034], [8.389, 7.496, 23.673], [6.628, 5.012, 21.919], [5.151, 8.743, 19.256], [8.377, 0.88, 22.196], [1.378, 6.119, 22.194], [2.89, 1.33, 15.607], [4.872, 2.242, 23.678], [8.856, 2.551, 15.549], [4.884, 7.492, 23.671], [8.379, 4.69, 23.729], [10.128, 5.006, 21.908], [6.598, 6.248, 18.11], [6.634, 8.789, 23.301], [10.125, 3.536, 23.3], [1.38, 9.933, 23.715], [0.325, 4.993, 10.852], [4.592, 5.234, 18.434], [2.875, 1.582, 17.68], [2.711, 3.082, 14.541], [8.47, 8.893, 12.621], [5.073, 6.418, 12.597], [8.237, 8.785, 19.518], [10.211, 1.429, 18.017], [3.062, 6.652, 18.079], [0.831, 9.679, 14.61], [7.96, 5.178, 12.789], [4.537, 9.132, 14.399], [8.328, 7.623, 16.162], [3.638, 4.595, 12.864], [8.712, 0.762, 16.63], [1.211, 9.1, 19.639], [1.956, 5.339, 16.12], [1.006, 4.332, 12.641], [8.651, 5.076, 18.305], [4.646, 0.425, 15.816]]}, "structure_after_r2SCAN": {"cell_angstrom": [10.5, 10.5, 29.0], "elements": "Si O Si O O O O O O Si O O O O Si Si O Si O Si O O O O Si O Si Si O O Si O O Si Si Si O O O Si O Si O O O Si Si Si Si O O O O O O O O O O O Si Si O O Si O O Si O O O O O O O Hf Hf O O Hf O O O Hf O O Hf O Hf O O Hf O Hf O O Hf Hf O O Hf O O Hf O O O O Hf Hf Hf O O O O O Hf O Hf O O O O O O O O Hf Hf O O O Hf Hf Hf O O O O O O Hf Hf O Sc Sc O O O Sc O O O Sc Sc Gd O O Gd O O O Sc O", "tags": "00010100001101010001111001111001111101100101001000011001000111011110001111212111112121212121211111221211212122221112212222211211122122121222122211111111111111111111", "positions_angstrom": [[9.522, 5.212, 6.49], [1.116, 10.161, 7.7], [8.882, 2.516, 6.483], [9.165, 5.028, 14.032], [2.77, 6.05, 5.657], [7.603, 0.778, 12.873], [8.828, 3.955, 5.706], [6.67, 3.954, 9.056], [2.35, 8.626, 5.775], [1.227, 9.735, 6.11], [10.069, 4.586, 16.634], [7.637, 3.312, 12.303], [7.623, 1.512, 6.216], [4.13, 8.331, 10.12], [9.323, 7.994, 6.429], [3.358, 4.507, 9.235], [2.025, 3.406, 5.395], [4.542, 7.228, 8.94], [2.175, 1.933, 7.445], [2.777, 9.287, 10.036], [8.44, 1.173, 10.56], [0.882, 1.282, 9.976], [1.571, 8.341, 9.548], [5.944, 7.46, 8.121], [6.15, 8.318, 6.742], [5.741, 8.576, 12.589], [9.03, 4.218, 15.434], [10.468, 8.058, 9.466], [3.038, 0.125, 9.149], [8.635, 5.38, 7.857], [1.447, 2.0, 5.988], [7.126, 9.327, 10.39], [6.0, 1.96, 10.908], [9.749, 8.01, 16.453], [7.432, 1.884, 11.672], [1.289, 0.798, 11.523], [1.71, 0.561, 5.267], [4.205, 3.172, 9.544], [7.002, 6.774, 11.433], [3.375, 7.465, 6.225], [9.518, 6.581, 5.647], [8.909, 10.333, 13.055], [7.717, 8.217, 6.322], [4.372, 5.781, 9.65], [3.365, 7.484, 7.851], [2.111, 4.739, 6.371], [2.386, 3.531, 12.814], [8.258, 4.146, 8.832], [6.875, 0.624, 7.382], [3.033, 4.495, 7.666], [9.944, 7.774, 7.935], [0.392, 8.004, 15.322], [-0.027, 0.309, 12.477], [5.924, 9.937, 6.834], [8.842, 2.826, 8.081], [10.223, 6.856, 10.487], [4.935, 7.755, 5.77], [0.576, 4.932, 6.869], [10.242, 9.147, 5.741], [2.141, 2.036, 12.145], [8.352, 10.232, 9.793], [5.724, 2.666, 9.47], [5.98, 1.523, 8.374], [9.737, 9.435, 9.964], [7.106, 8.377, 11.712], [9.02, 4.338, 10.25], [3.738, 7.083, 13.871], [1.67, 0.915, 8.598], [10.326, 1.927, 6.111], [8.086, 10.448, 8.227], [2.236, 9.95, 11.451], [1.997, 4.576, 10.021], [4.699, 1.119, 19.848], [7.682, 4.909, 16.161], [1.253, 4.8, 23.522], [2.934, 8.021, 19.354], [8.258, 6.245, 21.992], [6.534, 0.776, 17.704], [8.26, 1.229, 19.969], [9.91, 8.035, 19.474], [4.786, 5.383, 16.126], [1.224, 6.646, 19.801], [6.501, 2.41, 21.516], [9.777, 2.566, 19.445], [1.246, 2.357, 23.46], [6.318, 5.91, 13.833], [3.002, 3.652, 23.099], [2.631, 4.248, 18.625], [6.503, 3.659, 23.103], [7.959, 3.35, 18.7], [4.756, 10.051, 23.519], [3.219, 2.496, 19.335], [10.0, 7.652, 21.501], [1.195, 5.445, 17.874], [1.096, 0.489, 15.977], [1.317, 1.467, 19.77], [1.191, 0.178, 18.059], [4.977, 9.956, 17.448], [6.506, 10.379, 21.706], [8.259, 10.057, 23.517], [6.5, 2.05, 19.311], [3.006, 5.123, 21.707], [5.05, 3.457, 18.904], [6.61, 7.603, 19.471], [10.002, 10.378, 21.695], [4.723, 6.444, 19.925], [3.001, 2.402, 21.511], [10.059, 6.931, 17.714], [4.756, 0.994, 21.997], [10.006, 8.906, 23.085], [1.254, 0.991, 21.984], [9.995, 2.406, 21.505], [10.349, 4.397, 19.059], [2.628, 10.401, 14.085], [8.349, 6.373, 19.874], [8.254, 2.364, 23.468], [4.756, 6.242, 21.995], [5.493, 8.484, 16.145], [3.007, 8.905, 23.089], [6.516, 7.658, 21.51], [3.009, 7.651, 21.506], [3.008, 10.375, 21.698], [4.75, 4.803, 23.527], [9.946, 9.391, 17.361], [9.252, 10.229, 14.614], [1.255, 7.609, 23.454], [2.986, 9.582, 17.837], [3.346, 5.309, 14.823], [6.56, 6.534, 15.847], [8.266, 7.614, 23.467], [6.505, 5.13, 21.713], [5.039, 8.822, 19.097], [8.254, 0.998, 21.99], [1.255, 6.237, 21.988], [2.813, 1.388, 15.492], [4.749, 2.36, 23.472], [8.792, 2.628, 15.355], [4.761, 7.61, 23.465], [8.255, 4.808, 23.524], [10.005, 5.124, 21.703], [6.505, 6.322, 17.908], [6.511, 8.907, 23.095], [10.001, 3.654, 23.095], [1.257, 10.051, 23.51], [0.315, 5.016, 10.865], [4.476, 5.325, 18.242], [2.773, 1.655, 17.538], [2.742, 3.146, 14.438], [8.478, 8.85, 12.513], [5.02, 6.434, 12.432], [8.117, 8.853, 19.297], [10.118, 1.495, 17.853], [2.943, 6.758, 17.911], [0.777, 9.717, 14.5], [7.918, 5.184, 12.594], [4.461, 9.188, 14.259], [8.237, 7.702, 15.973], [3.675, 4.594, 12.688], [8.573, 0.848, 16.496], [1.098, 9.189, 19.472], [1.902, 5.416, 15.973], [1.047, 4.374, 12.623], [8.549, 5.157, 18.107], [4.554, 0.5, 15.704]]}, "run_times": ["melt and quench of 2 cells with the learned potential PET-MAD, 64 runs (164 atoms): 2,049 to 6,253 s each on 4 vCPUs (AMD EPYC, Intel Xeon).", "r²SCAN relaxation in VASP, 128 runs (164 atoms): 1,185 to 4,456 s each on 16 vCPUs (AMD EPYC, Intel Xeon).", "HSE06 single point in VASP, 4 runs (164 atoms): 1,251 to 1,996 s each on 16 vCPUs (AMD EPYC, Intel Xeon)."]}